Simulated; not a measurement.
{"material": "MgGa₂ on 6H-SiC(0001)", "family": "contacts to silicon carbide", "design": {"semiconductor": "6H-SiC", "face": "(0001)", "contact": "MgGa2"}, "name": "MgGa₂ on 6H-SiC(0001)", "semiconductor": "6H-SiC", "semiconductor_face": "(0001)", "contact": "MgGa2", "contact_structure": "relaxed from COD 1523559", "contact_space_group": "P6_3/mmc", "spin": "none, so any magnetic order is left out", "terminating_element": null, "segregated_element": null, "method": "Periodic cells of alternating semiconductor and contact, each with two interfaces and its own orientation of the contact, which takes the strain. The learned potential PET-MAD chose each cell's endings and arrangement. Our DFT code then relaxed all but the semiconductor's middle in r²SCAN (PAW, 480 eV). A barrier joins r²SCAN's Fermi level to the bulk's HSE06 band edges through the electrostatic potential in that middle, with spin–orbit coupling in the valence edge. It is the named face's, and the interface energy is the mean of that face's and the opposite one's. The interface energy is against the bulk semiconductor and the strained contact, whose strain energy is the learned potential's, at the chemical potentials given, which are in the middle of any range that is left free, and against the pure element for any added atoms. That with no reservoir has each cell at the potentials that favour it least, of those that the two crystals allow. A relaxation has settled once its forces are under 0.12 eV/Å and the next step promises under 0.03 eV, or once they are under 0.35 eV/Å and two steps have gained under 0.03 eV.", "check_against_measurements": {"summary": "This method failed its comparison with measurements on such contacts. Against 8 published barriers of cleanly laid or reacted contacts on bare 6H-SiC, it was 0.39 eV off (root mean square), and 0.18 eV too high on average. Seven more, on oxygen-covered 3C-SiC, were 0.71 eV too low. Over all 15, the difference between two contacts was 0.51 eV off, which is worse than the 0.41 eV of predicting none, and had the right sign in only 12 of 23 pairs that differ by 0.2 eV or more. Most compounds, and interface energies, are unchecked. The calculated gaps are 0.11 to 0.14 eV under the measured ones in Hara's thesis (Kyoto University). So these values are this method's, and aren't known to be a real contact's.", "properties": {}}, "notes": ["on this polar face the barrier is rough, as the potential's slope in the semiconductor's middle is followed in a straight line to the face", "every interface is clean and at 0 K; the search lets the outer 3 to 4 Å of each crystal mix, which for a reactive metal can take up most or all of the contact, as that may be only 11 Å thick", "the search is short and can miss the lowest arrangement, and the barriers have no image lowering or band bending", "the k-mesh is shifted to leave out the zone's centre, so states at a band's very edge aren't sampled; a negative barrier means that the Fermi level lies in the band, and its size is rough", "VASP supplied the band edges' small steps from the k-mesh to the true extrema, and the spin–orbit shift", "the search could add or remove outer atoms, so the element that meets the contact needn't be the one that usually ends this face"], "electron_barrier_eV": 1.14, "hole_barrier_eV": 1.76, "hse06_band_gap_eV": 2.91, "interface_energy_J_per_m2": 1.38, "interface_energy_with_no_reservoir_J_per_m2": 1.46, "values_are": "means over the cells", "cells_without_a_result": 0, "barrier_standard_error_eV": 0.2, "barrier_standard_error_is": "from these cells' scatter", "chemical_potentials_against_the_elements_eV": {"Si": -0.36, "C": -0.36, "Mg": -0.22, "Ga": -0.11}, "cells": [{"contact_face": "(10-10)", "contact_strains_percent": [1.5, -4.9], "area_angstrom2": 57.4, "formula": "C63Ga25Mg12Si63", "electron_barrier_eV": 0.95, "hole_barrier_eV": 1.96, "interface_energy_J_per_m2": 1.49, "rough_electron_barrier_at_the_opposite_face_eV": 2.46, "k_mesh": [4, 4, 1], "largest_force_eV_per_angstrom": 0.099, "relaxation_settled": true, "thickest_mixed_layer_angstrom": 0.0, "contact_atoms": 37, "contact_atoms_over_3.6_angstrom_from_the_semiconductors": 23, "structure_from_the_learned_potential": {"lattice_angstrom": [[-1.538, 7.993, 0.0], [-6.153, -5.329, 0.0], [-1.561, 2.965, 35.005]], "species": ["Ga", "Ga", "Ga", "Ga", "Mg", "Mg", "Mg", "Ga", "Ga", "Ga", "Ga", "C", "C", "C", "C", "C", "C", "C", "Si", "Si", "Si", "Si", "Si", "Si", "Si", "C", "C", "C", "C", "C", "C", "C", "Si", "Si", "Si", "Si", "Si", "Si", "Si", "C", "C", "C", "C", "C", "C", "C", "Si", "Si", "Si", "Si", "Si", "Si", "Si", "C", "C", "C", "C", "C", "C", "C", "Si", "Si", "Si", "Si", "Si", "Si", "Si", "C", "C", "C", "C", "C", "C", "C", "Si", "Si", "Si", "Si", "Si", "Si", "Si", "C", "C", "C", "C", "C", "C", "C", "Si", "Si", "Si", "Si", "Si", "Si", "Si", "C", "C", "C", "C", "C", "C", "C", "Si", "Si", "Si", "Si", "Si", "Si", "Si", "C", "C", "C", "C", "C", "C", "C", "Si", "Si", "Si", "Si", "Si", "Si", "Si", "C", "C", "C", "C", "C", "C", "C", "Si", "Si", "Si", "Si", "Si", "Si", "Si", "Ga", "Ga", "Ga", "Ga", "Ga", "Ga", "Mg", "Ga", "Ga", "Ga", "Mg", "Mg", "Mg", "Mg", "Ga", "Ga", "Ga", "Ga", "Ga", "Ga", "Ga", "Ga", "Mg", "Mg", "Mg", "Mg"], "cartesian_positions_angstrom": [[-2.843, 5.672, -14.378], [-4.781, 3.449, -14.306], [-3.044, 1.161, -14.291], [-6.618, -0.785, -14.321], [-2.662, 3.497, -12.507], [-5.018, 0.813, -12.495], [-3.114, -1.784, -12.432], [-1.353, 0.932, -12.358], [-6.322, 3.549, -12.353], [-1.628, 6.606, -12.368], [-5.959, -2.133, -12.364], [-3.074, 3.558, -10.402], [-4.629, 0.881, -10.378], [-3.076, -1.772, -10.33], [-1.545, 0.893, -10.35], [-1.546, 6.225, -10.375], [-6.146, -1.787, -10.364], [-6.156, 3.547, -10.348], [-3.11, 1.79, -9.824], [-4.594, 4.447, -9.808], [-1.55, 4.433, -9.814], [-4.603, -0.879, -9.787], [-1.559, -0.894, -9.769], [-6.14, 1.762, -9.772], [-6.155, -3.553, -9.743], [-3.079, 1.776, -7.886], [-1.535, 4.444, -7.888], [-4.615, 4.435, -7.877], [-4.62, -0.89, -7.864], [-1.536, -0.885, -7.861], [-6.159, 1.774, -7.865], [-6.154, -3.555, -7.856], [-3.082, 0.003, -7.252], [-4.614, 2.662, -7.254], [-3.078, 5.325, -7.255], [-1.548, 2.667, -7.256], [-4.608, -2.664, -7.248], [-6.155, -0.003, -7.248], [-1.539, 7.99, -7.237], [-4.615, -2.665, -5.341], [-6.156, -0.001, -5.341], [-3.078, 0.0, -5.343], [-4.616, 2.662, -5.344], [-0.001, 0.0, -5.336], [-1.541, 2.666, -5.346], [-3.078, 5.328, -5.346], [-6.154, -3.551, -4.727], [-1.54, 4.441, -4.727], [-4.616, -0.888, -4.728], [-6.153, 1.776, -4.726], [-1.54, -0.889, -4.728], [-3.077, 1.776, -4.728], [-4.615, 4.439, -4.728], [-6.153, -3.553, -2.831], [-1.538, 4.441, -2.831], [-4.615, -0.888, -2.831], [-6.153, 1.776, -2.831], [-1.538, -0.888, -2.831], [-3.077, 1.776, -2.831], [-4.615, 4.441, -2.831], [-1.538, 0.888, -2.204], [-3.077, 3.553, -2.204], [-6.153, -1.776, -2.204], [-1.538, 6.217, -2.204], [-3.077, -1.776, -2.204], [-4.615, 0.888, -2.204], [-6.153, 3.553, -2.204], [-1.538, 0.888, -0.317], [-3.077, 3.553, -0.317], [-6.153, -1.776, -0.317], [-1.538, 6.217, -0.317], [-3.077, -1.776, -0.317], [-4.615, 0.888, -0.317], [-6.153, 3.553, -0.317], [-4.615, -2.664, 0.314], [-6.153, 0.0, 0.314], [-3.077, 0.0, 0.314], [-4.615, 2.664, 0.314], [0.0, 0.0, 0.314], [-1.538, 2.664, 0.314], [-3.077, 5.329, 0.314], [-4.615, -2.664, 2.206], [-6.153, 0.0, 2.206], [-3.077, 0.0, 2.206], [-4.615, 2.664, 2.206], [0.0, 0.0, 2.206], [-1.538, 2.664, 2.206], [-3.077, 5.329, 2.206], [-1.538, 0.888, 2.831], [-3.077, 3.553, 2.831], [-6.153, -1.776, 2.831], [-1.538, 6.217, 2.831], [-3.077, -1.776, 2.831], [-4.615, 0.888, 2.831], [-6.153, 3.553, 2.831], [-1.539, 0.889, 4.722], [-3.076, 3.552, 4.722], [-6.153, -1.775, 4.723], [-1.54, 6.219, 4.724], [-3.074, -1.776, 4.722], [-4.614, 0.889, 4.721], [-6.154, 3.555, 4.72], [-6.155, -3.552, 5.346], [-1.539, 4.441, 5.347], [-4.612, -0.887, 5.344], [-6.154, 1.778, 5.343], [-1.54, -0.886, 5.351], [-3.077, 1.776, 5.35], [-4.614, 4.44, 5.345], [-6.153, 1.78, 7.232], [-6.157, -3.554, 7.239], [-4.614, 4.439, 7.236], [-4.61, -0.885, 7.236], [-1.54, 4.443, 7.241], [-1.541, -0.883, 7.248], [-3.077, 1.778, 7.248], [-4.617, -2.665, 7.852], [-6.15, 0.006, 7.851], [-7.688, 2.663, 7.871], [-1.538, 2.666, 7.872], [-3.081, 5.334, 7.866], [-4.618, 2.664, 7.869], [-3.077, 0.006, 7.882], [-4.621, -2.669, 9.736], [-6.145, 0.008, 9.738], [-7.686, 2.656, 9.773], [-3.088, 5.337, 9.77], [-1.534, 2.671, 9.782], [-4.62, 2.665, 9.773], [-3.082, 0.011, 9.808], [-1.535, 4.46, 10.367], [-6.146, -3.56, 10.401], [-4.632, -0.906, 10.379], [-4.627, 4.449, 10.382], [-1.537, -0.882, 10.417], [-6.15, 1.763, 10.427], [-3.077, 1.802, 10.425], [-1.114, 5.016, 12.676], [-5.964, -3.788, 12.833], [-4.849, -1.248, 12.801], [-1.329, -0.722, 12.854], [-4.817, 4.336, 12.786], [-3.16, 2.143, 12.887], [-5.953, 1.946, 13.378], [-3.511, 0.064, 14.345], [-3.008, 5.108, 14.348], [-1.192, 2.981, 14.392], [-0.884, 0.075, 15.41], [-4.366, -2.805, 15.224], [-3.638, 2.49, 15.744], [-6.315, -0.012, 15.717], [-0.593, 2.498, 16.856], [-3.509, -0.337, 16.851], [-6.213, 2.777, 16.763], [-3.306, 5.568, 16.751], [-2.54, 1.624, 18.307], [-5.599, -0.999, 18.286], [-4.187, 3.67, 18.198], [-1.355, 6.343, 18.21], [-2.55, -1.586, 19.122], [-5.578, -3.878, 19.108], [-5.309, 1.567, 19.643], [-1.755, 4.05, 20.021]]}, "structure_relaxed_in_r2scan": {"lattice_angstrom": [[-1.538, 7.993, 0.0], [-6.153, -5.329, 0.0], [-1.568, 2.882, 34.915]], "species": ["Ga", "Ga", "Ga", "Ga", "Mg", "Mg", "Mg", "Ga", "Ga", "Ga", "Ga", "C", "C", "C", "C", "C", "C", "C", "Si", "Si", "Si", "Si", "Si", "Si", "Si", "C", "C", "C", "C", "C", "C", "C", "Si", "Si", "Si", "Si", "Si", "Si", "Si", "C", "C", "C", "C", "C", "C", "C", "Si", "Si", "Si", "Si", "Si", "Si", "Si", "C", "C", "C", "C", "C", "C", "C", "Si", "Si", "Si", "Si", "Si", "Si", "Si", "C", "C", "C", "C", "C", "C", "C", "Si", "Si", "Si", "Si", "Si", "Si", "Si", "C", "C", "C", "C", "C", "C", "C", "Si", "Si", "Si", "Si", "Si", "Si", "Si", "C", "C", "C", "C", "C", "C", "C", "Si", "Si", "Si", "Si", "Si", "Si", "Si", "C", "C", "C", "C", "C", "C", "C", "Si", "Si", "Si", "Si", "Si", "Si", "Si", "C", "C", "C", "C", "C", "C", "C", "Si", "Si", "Si", "Si", "Si", "Si", "Si", "Ga", "Ga", "Ga", "Ga", "Ga", "Ga", "Mg", "Ga", "Ga", "Ga", "Mg", "Mg", "Mg", "Mg", "Ga", "Ga", "Ga", "Ga", "Ga", "Ga", "Ga", "Ga", "Mg", "Mg", "Mg", "Mg"], "cartesian_positions_angstrom": [[-2.714, 5.808, -14.364], [-4.814, 3.483, -14.252], [-3.056, 1.2, -14.265], [-6.597, -0.831, -14.266], [-2.691, 3.533, -12.48], [-4.998, 0.83, -12.471], [-3.097, -1.838, -12.428], [-1.373, 0.951, -12.352], [-6.369, 3.527, -12.328], [-1.603, 6.614, -12.328], [-5.999, -2.156, -12.324], [-3.079, 3.556, -10.387], [-4.627, 0.877, -10.368], [-3.08, -1.777, -10.332], [-1.545, 0.889, -10.355], [-1.541, 6.218, -10.366], [-6.148, -1.793, -10.356], [-6.155, 3.543, -10.335], [-3.108, 1.788, -9.808], [-4.596, 4.443, -9.792], [-1.555, 4.426, -9.796], [-4.604, -0.883, -9.776], [-1.562, -0.901, -9.764], [-6.137, 1.76, -9.758], [-6.153, -3.559, -9.728], [-3.076, 1.773, -7.885], [-1.534, 4.44, -7.885], [-4.618, 4.433, -7.875], [-4.619, -0.892, -7.867], [-1.535, -0.887, -7.867], [-6.157, 1.771, -7.861], [-6.155, -3.559, -7.851], [-3.081, 0.001, -7.25], [-4.612, 2.66, -7.249], [-3.078, 5.322, -7.253], [-1.547, 2.665, -7.25], [-4.608, -2.665, -7.244], [-6.153, -0.007, -7.244], [-1.538, 7.986, -7.234], [-4.615, -2.666, -5.344], [-6.155, -0.003, -5.343], [-3.076, -0.001, -5.346], [-4.614, 2.662, -5.346], [0.001, -0.002, -5.338], [-1.54, 2.664, -5.347], [-3.077, 5.327, -5.349], [-6.154, -3.553, -4.725], [-1.54, 4.439, -4.726], [-4.615, -0.889, -4.726], [-6.152, 1.774, -4.724], [-1.539, -0.89, -4.726], [-3.077, 1.775, -4.726], [-4.615, 4.438, -4.727], [-6.153, -3.553, -2.831], [-1.538, 4.441, -2.831], [-4.615, -0.888, -2.831], [-6.153, 1.776, -2.831], [-1.538, -0.888, -2.831], [-3.077, 1.776, -2.831], [-4.615, 4.441, -2.831], [-1.538, 0.888, -2.204], [-3.077, 3.553, -2.204], [-6.153, -1.776, -2.204], [-1.538, 6.217, -2.204], [-3.077, -1.776, -2.204], [-4.615, 0.888, -2.204], [-6.153, 3.553, -2.204], [-1.538, 0.888, -0.317], [-3.077, 3.553, -0.317], [-6.153, -1.776, -0.317], [-1.538, 6.217, -0.317], [-3.077, -1.776, -0.317], [-4.615, 0.888, -0.317], [-6.153, 3.553, -0.317], [-4.615, -2.664, 0.314], [-6.153, 0.0, 0.314], [-3.077, 0.0, 0.314], [-4.615, 2.664, 0.314], [0.0, 0.0, 0.314], [-1.538, 2.664, 0.314], [-3.077, 5.329, 0.314], [-4.615, -2.664, 2.206], [-6.153, 0.0, 2.206], [-3.077, 0.0, 2.206], [-4.615, 2.664, 2.206], [0.0, 0.0, 2.206], [-1.538, 2.664, 2.206], [-3.077, 5.329, 2.206], [-1.538, 0.888, 2.831], [-3.077, 3.553, 2.831], [-6.153, -1.776, 2.831], [-1.538, 6.217, 2.831], [-3.077, -1.776, 2.831], [-4.615, 0.888, 2.831], [-6.153, 3.553, 2.831], [-1.54, 0.887, 4.728], [-3.077, 3.55, 4.728], [-6.153, -1.777, 4.728], [-1.54, 6.217, 4.729], [-3.076, -1.778, 4.727], [-4.615, 0.888, 4.728], [-6.155, 3.553, 4.726], [-6.156, -3.555, 5.345], [-1.539, 4.439, 5.344], [-4.612, -0.889, 5.343], [-6.154, 1.778, 5.343], [-1.541, -0.888, 5.348], [-3.078, 1.775, 5.349], [-4.615, 4.437, 5.344], [-6.152, 1.777, 7.238], [-6.156, -3.558, 7.243], [-4.615, 4.435, 7.241], [-4.61, -0.889, 7.24], [-1.539, 4.438, 7.242], [-1.542, -0.886, 7.25], [-3.078, 1.775, 7.255], [-4.617, -2.669, 7.855], [-6.149, 0.002, 7.849], [-7.689, 2.658, 7.871], [-1.536, 2.662, 7.871], [-3.079, 5.329, 7.86], [-4.619, 2.661, 7.875], [-3.08, 0.002, 7.881], [-4.619, -2.676, 9.745], [-6.146, 0.0, 9.74], [-7.693, 2.65, 9.78], [-3.083, 5.332, 9.764], [-1.534, 2.663, 9.79], [-4.62, 2.664, 9.793], [-3.09, 0.008, 9.818], [-1.534, 4.455, 10.352], [-6.144, -3.565, 10.407], [-4.641, -0.915, 10.381], [-4.62, 4.448, 10.386], [-1.544, -0.891, 10.406], [-6.16, 1.755, 10.433], [-3.078, 1.8, 10.427], [-1.113, 5.034, 12.638], [-5.983, -3.846, 12.828], [-4.856, -1.329, 12.802], [-1.485, -0.713, 12.848], [-4.813, 4.45, 12.794], [-3.073, 2.088, 12.917], [-5.904, 1.969, 13.369], [-3.658, 0.089, 14.395], [-2.934, 5.142, 14.376], [-1.119, 3.02, 14.381], [-0.926, 0.064, 15.394], [-4.318, -2.801, 15.245], [-3.629, 2.525, 15.738], [-6.306, 0.022, 15.746], [-0.482, 2.42, 16.819], [-3.499, -0.235, 16.9], [-6.259, 2.86, 16.777], [-3.351, 5.638, 16.755], [-2.493, 1.677, 18.252], [-5.59, -1.035, 18.231], [-4.161, 3.717, 18.163], [-1.359, 6.365, 18.188], [-2.596, -1.597, 19.126], [-5.612, -3.887, 19.179], [-5.269, 1.537, 19.574], [-1.729, 4.028, 20.037]]}}, {"contact_face": "(0001)", "contact_strains_percent": [-4.9, -4.9], "area_angstrom2": 57.4, "formula": "C63Ga33Mg12Si63", "electron_barrier_eV": 1.34, "hole_barrier_eV": 1.57, "interface_energy_J_per_m2": 1.27, "rough_electron_barrier_at_the_opposite_face_eV": 2.17, "k_mesh": [4, 4, 1], "largest_force_eV_per_angstrom": 0.09, "relaxation_settled": true, "thickest_mixed_layer_angstrom": 0.0, "contact_atoms": 45, "contact_atoms_over_3.6_angstrom_from_the_semiconductors": 31, "structure_from_the_learned_potential": {"lattice_angstrom": [[-1.538, 7.993, 0.0], [-6.153, -5.329, 0.0], [-1.956, -0.859, 37.826]], "species": ["Mg", "Mg", "Mg", "Mg", "Ga", "Ga", "Ga", "Ga", "Ga", "Ga", "Ga", "Ga", "C", "C", "C", "C", "C", "C", "C", "Si", "Si", "Si", "Si", "Si", "Si", "Si", "C", "C", "C", "C", "C", "C", "C", "Si", "Si", "Si", "Si", "Si", "Si", "Si", "C", "C", "C", "C", "C", "C", "C", "Si", "Si", "Si", "Si", "Si", "Si", "Si", "C", "C", "C", "C", "C", "C", "C", "Si", "Si", "Si", "Si", "Si", "Si", "Si", "C", "C", "C", "C", "C", "C", "C", "Si", "Si", "Si", "Si", "Si", "Si", "Si", "C", "C", "C", "C", "C", "C", "C", "Si", "Si", "Si", "Si", "Si", "Si", "Si", "C", "C", "C", "C", "C", "C", "C", "Si", "Si", "Si", "Si", "Si", "Si", "Si", "C", "C", "C", "C", "C", "C", "C", "Si", "Si", "Si", "Si", "Si", "Si", "Si", "C", "C", "C", "C", "C", "C", "C", "Si", "Si", "Si", "Si", "Si", "Si", "Si", "Ga", "Ga", "Ga", "Ga", "Ga", "Ga", "Ga", "Ga", "Ga", "Mg", "Mg", "Mg", "Mg", "Ga", "Ga", "Ga", "Ga", "Ga", "Ga", "Ga", "Ga", "Mg", "Mg", "Mg", "Mg", "Ga", "Ga", "Ga", "Ga", "Ga", "Ga", "Ga", "Ga"], "cartesian_positions_angstrom": [[-6.225, -3.648, -14.516], [-5.703, 1.853, -14.596], [-2.017, 4.827, -14.58], [-4.578, -1.04, -14.565], [-4.762, 4.524, -13.89], [-6.349, -1.71, -12.429], [-3.034, 3.271, -12.412], [-1.575, 6.39, -12.39], [-2.841, -1.504, -12.377], [-4.433, 0.824, -12.366], [-6.362, 3.342, -12.33], [-1.592, 0.87, -12.335], [-6.163, -1.773, -10.396], [-3.081, 3.54, -10.391], [-3.066, -1.769, -10.379], [-6.162, 3.549, -10.361], [-1.538, 6.225, -10.354], [-4.614, 0.88, -10.35], [-1.541, 0.891, -10.317], [-4.613, 4.443, -9.82], [-1.548, 4.443, -9.796], [-4.617, -0.898, -9.793], [-6.151, 1.767, -9.764], [-6.16, -3.545, -9.773], [-3.08, 1.774, -9.751], [-1.535, -0.885, -9.748], [-4.614, 4.44, -7.894], [-1.543, 4.438, -7.883], [-4.618, -0.894, -7.881], [-6.153, 1.774, -7.866], [-6.152, -3.549, -7.87], [-3.081, 1.778, -7.856], [-1.54, -0.89, -7.854], [-6.156, -0.006, -7.249], [-4.611, -2.666, -7.25], [-3.079, 5.324, -7.247], [-1.539, 2.665, -7.242], [-4.618, 2.669, -7.244], [-3.083, -0.002, -7.241], [-6.154, -5.328, -7.24], [-4.614, -2.666, -5.347], [-6.155, -0.001, -5.346], [-3.08, -0.001, -5.341], [-4.617, 2.667, -5.343], [-0.001, 0.001, -5.341], [-1.539, 2.665, -5.342], [-3.079, 5.326, -5.344], [-6.153, -3.552, -4.724], [-1.539, 4.44, -4.724], [-4.617, -0.89, -4.724], [-6.154, 1.776, -4.725], [-1.54, -0.889, -4.725], [-3.078, 1.776, -4.724], [-4.616, 4.441, -4.723], [-6.153, -3.553, -2.831], [-1.538, 4.441, -2.831], [-4.615, -0.888, -2.831], [-6.153, 1.776, -2.831], [-1.538, -0.888, -2.831], [-3.077, 1.776, -2.831], [-4.615, 4.441, -2.831], [-1.538, 0.888, -2.204], [-3.077, 3.553, -2.204], [-6.153, -1.776, -2.204], [-1.538, 6.217, -2.204], [-3.077, -1.776, -2.204], [-4.615, 0.888, -2.204], [-6.153, 3.553, -2.204], [-1.538, 0.888, -0.317], [-3.077, 3.553, -0.317], [-6.153, -1.776, -0.317], [-1.538, 6.217, -0.317], [-3.077, -1.776, -0.317], [-4.615, 0.888, -0.317], [-6.153, 3.553, -0.317], [-4.615, -2.664, 0.314], [-6.153, 0.0, 0.314], [-3.077, 0.0, 0.314], [-4.615, 2.664, 0.314], [0.0, 0.0, 0.314], [-1.538, 2.664, 0.314], [-3.077, 5.329, 0.314], [-4.615, -2.664, 2.206], [-6.153, 0.0, 2.206], [-3.077, 0.0, 2.206], [-4.615, 2.664, 2.206], [0.0, 0.0, 2.206], [-1.538, 2.664, 2.206], [-3.077, 5.329, 2.206], [-1.538, 0.888, 2.831], [-3.077, 3.553, 2.831], [-6.153, -1.776, 2.831], [-1.538, 6.217, 2.831], [-3.077, -1.776, 2.831], [-4.615, 0.888, 2.831], [-6.153, 3.553, 2.831], [-1.541, 0.889, 4.722], [-3.076, 3.554, 4.721], [-6.153, -1.777, 4.719], [-1.536, 6.22, 4.722], [-3.076, -1.778, 4.722], [-4.614, 0.889, 4.721], [-6.152, 3.553, 4.722], [-6.154, -3.553, 5.344], [-1.537, 4.442, 5.345], [-4.614, -0.888, 5.343], [-6.15, 1.778, 5.35], [-1.538, -0.888, 5.346], [-3.08, 1.779, 5.349], [-4.613, 4.439, 5.351], [-4.615, -0.888, 7.23], [-1.537, -0.887, 7.238], [-1.54, 4.442, 7.234], [-3.082, 1.78, 7.244], [-6.153, -3.551, 7.232], [-6.149, 1.781, 7.246], [-4.613, 4.439, 7.247], [-3.078, 0.0, 7.861], [-1.538, 2.665, 7.859], [-6.154, -0.0, 7.859], [-3.075, 5.331, 7.87], [-1.538, 7.997, 7.865], [-4.614, -2.661, 7.862], [-4.615, 2.668, 7.892], [-3.08, -0.002, 9.752], [-1.539, 2.656, 9.748], [-6.162, -0.004, 9.75], [-3.076, 5.33, 9.772], [-0.002, 0.008, 9.761], [-4.614, -2.655, 9.754], [-4.622, 2.669, 9.829], [-1.543, 4.424, 10.386], [-3.063, 1.764, 10.406], [-4.62, -0.878, 10.391], [-1.538, -0.88, 10.401], [-6.144, -3.547, 10.39], [-6.178, 1.76, 10.405], [-4.621, 4.466, 10.425], [-2.766, 1.504, 12.809], [-1.343, 4.218, 12.814], [-6.535, 1.389, 12.796], [-6.074, -3.298, 12.821], [-4.69, -0.787, 12.853], [-1.577, -0.817, 12.886], [-4.662, 5.006, 12.839], [-6.083, 3.373, 14.322], [-3.23, 3.442, 14.381], [-4.703, 1.097, 14.864], [-1.856, 5.781, 15.067], [-1.314, 0.884, 15.242], [-4.224, -1.947, 15.415], [-5.96, -0.218, 16.982], [-2.764, 2.869, 16.817], [-4.944, -4.338, 16.782], [-2.055, -1.372, 17.05], [-1.274, 6.976, 17.775], [-4.416, 4.425, 17.882], [-0.336, 2.762, 17.606], [-3.592, 0.513, 17.247], [-1.923, 4.604, 19.087], [-4.998, 1.937, 19.211], [-1.676, 0.678, 19.236], [-4.199, -1.435, 19.191], [-1.401, 6.975, 20.425], [-4.369, 4.373, 20.495], [-0.281, 2.79, 20.354], [-3.724, 0.414, 21.244], [-6.068, -0.177, 21.215], [-2.638, 2.651, 21.217], [-5.038, -4.293, 21.44], [-2.121, -1.445, 21.485]]}, "structure_relaxed_in_r2scan": {"lattice_angstrom": [[-1.538, 7.993, 0.0], [-6.153, -5.329, 0.0], [-1.834, -0.812, 37.827]], "species": ["Mg", "Mg", "Mg", "Mg", "Ga", "Ga", "Ga", "Ga", "Ga", "Ga", "Ga", "Ga", "C", "C", "C", "C", "C", "C", "C", "Si", "Si", "Si", "Si", "Si", "Si", "Si", "C", "C", "C", "C", "C", "C", "C", "Si", "Si", "Si", "Si", "Si", "Si", "Si", "C", "C", "C", "C", "C", "C", "C", "Si", "Si", "Si", "Si", "Si", "Si", "Si", "C", "C", "C", "C", "C", "C", "C", "Si", "Si", "Si", "Si", "Si", "Si", "Si", "C", "C", "C", "C", "C", "C", "C", "Si", "Si", "Si", "Si", "Si", "Si", "Si", "C", "C", "C", "C", "C", "C", "C", "Si", "Si", "Si", "Si", "Si", "Si", "Si", "C", "C", "C", "C", "C", "C", "C", "Si", "Si", "Si", "Si", "Si", "Si", "Si", "C", "C", "C", "C", "C", "C", "C", "Si", "Si", "Si", "Si", "Si", "Si", "Si", "C", "C", "C", "C", "C", "C", "C", "Si", "Si", "Si", "Si", "Si", "Si", "Si", "Ga", "Ga", "Ga", "Ga", "Ga", "Ga", "Ga", "Ga", "Ga", "Mg", "Mg", "Mg", "Mg", "Ga", "Ga", "Ga", "Ga", "Ga", "Ga", "Ga", "Ga", "Mg", "Mg", "Mg", "Mg", "Ga", "Ga", "Ga", "Ga", "Ga", "Ga", "Ga", "Ga"], "cartesian_positions_angstrom": [[-6.297, -3.639, -14.499], [-5.734, 1.846, -14.555], [-2.027, 4.867, -14.536], [-4.564, -1.041, -14.536], [-4.767, 4.509, -13.888], [-6.298, -1.723, -12.39], [-3.011, 3.321, -12.389], [-1.555, 6.418, -12.363], [-2.866, -1.541, -12.354], [-4.438, 0.874, -12.348], [-6.378, 3.374, -12.307], [-1.624, 0.807, -12.325], [-6.157, -1.77, -10.388], [-3.077, 3.54, -10.386], [-3.064, -1.77, -10.374], [-6.163, 3.551, -10.357], [-1.537, 6.226, -10.355], [-4.611, 0.885, -10.35], [-1.544, 0.893, -10.323], [-4.611, 4.444, -9.806], [-1.545, 4.445, -9.787], [-4.611, -0.891, -9.783], [-6.15, 1.769, -9.757], [-6.164, -3.546, -9.767], [-3.077, 1.775, -9.742], [-1.534, -0.883, -9.739], [-4.609, 4.437, -7.891], [-1.535, 4.437, -7.882], [-4.612, -0.894, -7.879], [-6.147, 1.774, -7.865], [-6.147, -3.55, -7.87], [-3.076, 1.776, -7.855], [-1.534, -0.892, -7.854], [-6.15, -0.005, -7.247], [-4.606, -2.668, -7.248], [-3.074, 5.322, -7.245], [-1.534, 2.665, -7.241], [-4.612, 2.668, -7.24], [-3.077, -0.003, -7.238], [-6.148, -5.329, -7.239], [-4.61, -2.666, -5.348], [-6.152, -0.002, -5.347], [-3.077, -0.002, -5.342], [-4.614, 2.666, -5.343], [0.003, 0.0, -5.344], [-1.534, 2.664, -5.344], [-3.075, 5.325, -5.346], [-6.149, -3.553, -4.722], [-1.536, 4.439, -4.722], [-4.614, -0.89, -4.723], [-6.152, 1.775, -4.723], [-1.537, -0.89, -4.724], [-3.075, 1.776, -4.723], [-4.613, 4.44, -4.721], [-6.153, -3.553, -2.831], [-1.538, 4.441, -2.831], [-4.615, -0.888, -2.831], [-6.153, 1.776, -2.831], [-1.538, -0.888, -2.831], [-3.077, 1.776, -2.831], [-4.615, 4.441, -2.831], [-1.538, 0.888, -2.204], [-3.077, 3.553, -2.204], [-6.153, -1.776, -2.204], [-1.538, 6.217, -2.204], [-3.077, -1.776, -2.204], [-4.615, 0.888, -2.204], [-6.153, 3.553, -2.204], [-1.538, 0.888, -0.317], [-3.077, 3.553, -0.317], [-6.153, -1.776, -0.317], [-1.538, 6.217, -0.317], [-3.077, -1.776, -0.317], [-4.615, 0.888, -0.317], [-6.153, 3.553, -0.317], [-4.615, -2.664, 0.314], [-6.153, 0.0, 0.314], [-3.077, 0.0, 0.314], [-4.615, 2.664, 0.314], [0.0, 0.0, 0.314], [-1.538, 2.664, 0.314], [-3.077, 5.329, 0.314], [-4.615, -2.664, 2.206], [-6.153, 0.0, 2.206], [-3.077, 0.0, 2.206], [-4.615, 2.664, 2.206], [0.0, 0.0, 2.206], [-1.538, 2.664, 2.206], [-3.077, 5.329, 2.206], [-1.538, 0.888, 2.831], [-3.077, 3.553, 2.831], [-6.153, -1.776, 2.831], [-1.538, 6.217, 2.831], [-3.077, -1.776, 2.831], [-4.615, 0.888, 2.831], [-6.153, 3.553, 2.831], [-1.538, 0.885, 4.725], [-3.076, 3.549, 4.723], [-6.153, -1.78, 4.722], [-1.535, 6.215, 4.724], [-3.075, -1.781, 4.724], [-4.614, 0.885, 4.723], [-6.151, 3.55, 4.723], [-6.151, -3.557, 5.343], [-1.538, 4.438, 5.343], [-4.614, -0.892, 5.342], [-6.149, 1.775, 5.348], [-1.536, -0.894, 5.345], [-3.078, 1.774, 5.347], [-4.612, 4.435, 5.348], [-4.613, -0.895, 7.232], [-1.535, -0.898, 7.237], [-1.537, 4.434, 7.234], [-3.078, 1.771, 7.243], [-6.148, -3.56, 7.234], [-6.148, 1.772, 7.247], [-4.61, 4.432, 7.246], [-3.074, -0.01, 7.86], [-1.533, 2.655, 7.856], [-6.152, -0.01, 7.859], [-3.071, 5.32, 7.869], [-1.538, 7.987, 7.862], [-4.61, -2.669, 7.861], [-4.612, 2.66, 7.886], [-3.074, -0.012, 9.754], [-1.53, 2.649, 9.746], [-6.157, -0.01, 9.754], [-3.069, 5.321, 9.781], [-0.0, -0.005, 9.764], [-4.609, -2.663, 9.759], [-4.612, 2.663, 9.824], [-1.536, 4.417, 10.387], [-3.054, 1.756, 10.399], [-4.615, -0.886, 10.386], [-1.536, -0.89, 10.397], [-6.14, -3.557, 10.385], [-6.169, 1.76, 10.398], [-4.616, 4.46, 10.418], [-2.84, 1.478, 12.791], [-1.293, 4.204, 12.82], [-6.474, 1.425, 12.779], [-6.138, -3.359, 12.815], [-4.66, -0.77, 12.849], [-1.548, -0.775, 12.903], [-4.671, 4.973, 12.85], [-6.145, 3.363, 14.345], [-3.215, 3.402, 14.357], [-4.722, 1.082, 14.856], [-1.886, 5.778, 15.052], [-1.349, 0.91, 15.233], [-4.273, -1.953, 15.37], [-5.981, -0.223, 16.989], [-2.806, 2.87, 16.815], [-4.938, -4.325, 16.825], [-2.099, -1.338, 17.036], [-1.298, 6.999, 17.729], [-4.408, 4.496, 17.869], [-0.356, 2.803, 17.578], [-3.615, 0.561, 17.257], [-1.913, 4.618, 19.084], [-4.988, 2.003, 19.231], [-1.655, 0.727, 19.228], [-4.235, -1.393, 19.194], [-1.394, 6.99, 20.486], [-4.391, 4.447, 20.53], [-0.309, 2.832, 20.412], [-3.684, 0.444, 21.259], [-6.041, -0.183, 21.204], [-2.686, 2.67, 21.236], [-5.064, -4.283, 21.445], [-2.114, -1.462, 21.556]]}}], "notes_on_the_results": {"notes": ["the search could add or remove atoms at the chemical potentials given, as if from a reservoir, and the interface energy includes what that gained; had the two crystals been their only source, with pure elements left over, the same cells would give 1.46 J/m², or less if those elements reacted in turn"]}, "run_times": ["structure search with the learned potential PET-MAD, 2 runs (163 to 171 atoms): 711 to 1,036 s each on 16 vCPUs (AMD EPYC).", "r²SCAN relaxation in our DFT code, 2 runs (163 to 171 atoms): 72 to 151 s each on 16 vCPUs (AMD EPYC, Intel Xeon).", "r²SCAN single point in our DFT code (163 atoms): 373 s on 16 vCPUs (Intel Xeon).", "r²SCAN single point in our DFT code (171 atoms): 177 s on 16 vCPUs (Intel Xeon)."]}